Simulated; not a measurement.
{"formula": "Mn2(CO3)3", "space_group": "P-1", "property": "orbital make-up of the electronic states", "method": {"name": "r²SCAN+U (U = 1.7 eV on Mn), with Löwdin's projections of the states", "program": "our DFT code", "known_error": "In our tests on eleven compounds of Cr to Ni, VASP's U, which acts on other orbitals than our DFT code's, gave the d states 1 to 9 points more of the valence edge, in one made the lowest empty state another band's, and moved the d states' centre up by up to 0.4 eV and the anion's p down by up to 0.6 in the five where those were compared, while another choice of orbitals often changes a share by 10 to 60% of itself."}, "notes": ["Our DFT code projects the states on free atoms' orbitals, made orthogonal by Löwdin's method, and our own script averages over energy, so counts and shares are approximate.", "A shell's centre is the mean energy of the middle 80% of its filled states, over all its element's atoms, and its marks are the means around their 10% and 90% points. Its count includes its share of the bonds, so a formally empty shell has one too.", "What a shell has below the lowest energy that is counted, as in the 2s bands of N, O and F, is left out, so its count can be short.", "Energies are from the valence-band top, and states are counted down to −12 eV. A shell may have gaps between its marks, so its centre is a mean and needn't be a level. Weight in a distant band can pull a mark far out, and the centre too.", "The U lowers the filled states of the shell that it acts on and raises the empty ones, so these figures depend on its size.", "The shares of the highest filled and the lowest empty state are means over any states that are degenerate with them. Those within 0.3 eV can differ, since a flatter band nearby can outweigh that state.", "The rest of the states lies in shells that aren't named, such as most elements' outer s, or in no orbital, as between the atoms. Most metals' empty p shells aren't projected on, so their neighbours' counts and shares take in part of that weight.", "The remaining notes are on the crystal's structure and ground state.", "In our tests on oxides, the gap in r²SCAN with a U missed measured ones by 0.5 eV on average, and was about as often too wide as too narrow.", "r²SCAN+U can choose the wrong magnetic order, or give one to a crystal that really has none."], "caution": "The crystal's structure or ground state is in some doubt; see the notes after the results.", "structure": {"cell": {"a": 7.262, "b": 7.89, "c": 7.868, "alpha": 60.18, "beta": 84.7, "gamma": 89.64}, "sites": [["Mn", "2i", 0.0392, 0.174, 0.1612], ["Mn", "2i", 0.4603, 0.1697, 0.1677], ["C", "2i", 0.2403, 0.0774, 0.8731], ["C", "2i", 0.2539, 0.5388, 0.0861], ["C", "2i", 0.2559, 0.868, 0.5437], ["O", "2i", 0.0891, 0.8132, 0.6279], ["O", "2i", 0.0932, 0.0511, 0.812], ["O", "2i", 0.1048, 0.6225, 0.0562], ["O", "2i", 0.2333, 0.1621, 0.9791], ["O", "2i", 0.2515, 0.3482, 0.1579], ["O", "2i", 0.2648, 0.9859, 0.3538], ["O", "2i", 0.3979, 0.8079, 0.6302], ["O", "2i", 0.4009, 0.0396, 0.8267], ["O", "2i", 0.4129, 0.6215, 0.0623]], "relaxed_in": "r²SCAN+U (U = 1.7 eV on Mn)", "starting_structure": "a calculated one from the Alexandria database"}, "values": {"filled_shells": {"Mn 3d": {"electrons_per_atom": 4.9, "centre_eV": -3.55, "lower_mark_eV": -6.9, "upper_mark_eV": -0.9}, "C 2p": {"electrons_per_atom": 1.4, "centre_eV": -6.54, "lower_mark_eV": -7.7, "upper_mark_eV": -4.9}, "O 2p": {"electrons_per_atom": 4.8, "centre_eV": -3.83, "lower_mark_eV": -8.2, "upper_mark_eV": -0.9}}, "shares_within_0.3_eV_of_the_valence_band_top_percent": {"O 2p": 64, "Mn 3d": 31, "C 2p": 1, "the rest": 4}, "shares_within_0.3_eV_of_the_conduction_band_bottom_percent": {"Mn 3d": 56, "O 2p": 34, "C 2p": 3, "the rest": 7}, "shares_of_the_highest_filled_state_percent": {"O 2p": 66, "Mn 3d": 29, "C 2p": 1, "the rest": 4}, "shares_of_the_lowest_empty_state_percent": {"Mn 3d": 58, "O 2p": 32, "C 2p": 3, "the rest": 8}}, "ground_state": {"method": "r²SCAN+U", "program": "our DFT code", "energy_above_hull_meV_per_atom": 62, "magnetic_order": "antiferromagnetic"}, "notes_on_the_results": {"notes": ["The remaining notes are on the crystal's structure and ground state.", "The electrons with a U may settle in several states, and this is the lowest that a search found in this cell."]}, "run_times": {"this_property": ["Our DFT code, r²SCAN+U single point with density of states (56 atoms, 36 k-points, 288-point k-mesh for the density of states, spin-polarised): 21 min on 16 vCPUs (Intel Xeon)."]}}